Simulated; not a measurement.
{"film": "amorphous In–Hf–Zn oxide (In:Hf:Zn = 3:1:2)", "defect": "one added H", "series": "Added H atoms in amorphous In–Hf–Zn oxide (In:Hf:Zn = 3:1:2), from site to site", "method": "Plane-wave PAW DFT in our DFT code, at the one k-point (¼, ¼, ¼) and at the film's own fixed lattice. r²SCAN found the structures, with the middle of a smooth cutoff at 330 eV in the searches and then at 540 eV. HSE06, DD-PBE0 and HISS are single points at those structures, at 510 eV. DD-PBE0 has 1/ε∞ = 0.251 of exact exchange, by the film's calculated ε∞, and HISS is a double range-separated hybrid. An even number of electrons was relaxed without spin, and then tested for a lower magnetic state in r²SCAN, but in the hybrids only at saddles with a narrow gap. \"HSE06, relaxed\" is no single point, but has each structure converged again in HSE06. At each charge DFT relaxed starting structures about the site, and for a full shell that stayed there a learned potential proposed more. The lowest form at the site was taken, which needn't be the lowest in the cell. Where hops were searched, it then settled, step by step, into any lower minimum that it reaches with its electrons kept, either over less than 0.2 eV or, if that minimum is no hop away, by a way no higher than its lowest hop. Values are for the settled form unless they say otherwise. H was searched throughout one sphere, of radius 3.5 Å about an O, so its forms lie at different places. At +1 it's a hydroxyl. At −1 it was searched as H⁻ on metal, and separately as a hydroxyl beside two electrons that metals trap within 4.2 Å of the H, and a level takes the lower of those in each method unless it says otherwise. That second search mostly began by drawing two metals together as the O between them made way, or by making room for a lone pair on any Sn, Sb or Ge. It had no learned potential, hops or settling, so how fast its form arises is unknown, and charge 0 wasn't started from it. A hop moves an O or H by over 1.5 Å to another site, or changes what an H is bonded to. It keeps any trapped electrons at every minimum and saddle on its way, and in r²SCAN has a barrier back of at least 0.15 eV. Its barrier is r²SCAN's highest saddle over the start, with no zero-point energy or correction for images. Where it has several, those within 0.1 eV of that one were tested too, and some lower ones, as where its prefactor is large. Its rate adds the waiting time over any of them that lengthens the wait by a quarter or more in some method. An untested one may still be the slowest. A rate is along that one way, and counts no time in any minimum but the start. A hop's end may fall further. A single hop may be undone, so these aren't the activation energies of diffusion. Climbing-image nudged elastic bands (NEBs) ran towards the likeliest neighbouring minima. A saddle was sought at each hump, and any that converged was relaxed down both sides, until saddles, or NEBs with no hump, joined the two ends, or a few rounds had run. The lowest hops found are given, with each sort of end in turn. Rates are from harmonic transition-state theory with quantum modes and no thermal expansion, times Skodje and Truhlar's tunnelling factor for a parabolic barrier. A prefactor is one saddle's rate divided by exp(−barrier/kT), so it includes the zero-point energy, which the barrier leaves out. Every method's rate has r²SCAN's prefactor, in which any other mode within 15 cm⁻¹ of zero counts as 15. The modes are the whole cell's, at the lower cutoff. Structures and charges are r²SCAN's. A metal counts as bonded to O and to H within 2.65 and 2.45 Å for In, 2.75 and 2.45 Å for Hf and 2.5 and 2.25 Å for Zn. A bond to O is broken or made if it passes that by 0.15 Å on both sides. Coordinates are in Å from the O, the vacant site, the H or the middle of two H.", "film's_making": "The film is modelled by 6 cubic and periodic cells of 145 atoms, with no surface and no hydrogen of their own. They're fully oxidised (In at +3, Hf at +4, Zn at +2), so no cation dopes them, and they have no carriers. A learned potential cooled each from a melt, at 30 K/ps from 1,900 to 700 K, at no pressure. Its cations began mixed at random, and cells so small can't show whether they would separate. 1 more of this film's cells was dropped for beginning to crystallise. r²SCAN relaxed the cells to zero pressure, though a cube keeps a shear stress, mostly of 1 to 2 GPa, and aged them: it put a vacancy (neutral, and +2) or a proton at each O, or a hydride beside each metal atom, relaxed, undid that and relaxed again, and kept forms that were over 0.04 eV lower with no O–O or metal–metal bond. A wider search can still find lower ones. A sputtered or ALD film isn't made so, and its structure may differ.", "known_errors": "A random sample of defects was repeated, across some tens of amorphous oxides of In or Sn with various other cations. At the same structures, 55 r²SCAN barriers differed in VASP by 0.04 eV (root mean square; 5% of their mean). Against the RPA at the same structures, 227 barriers differed by 14% of their mean in r²SCAN, 8% in HSE06, 7% in DD-PBE0 and 18% in HISS (root mean squares). On average r²SCAN's were 7% lower, and HISS's 7% higher. The following tests are of the same methods in amorphous In–Ga–Zn oxides, and not in this film. At 34 sites r²SCAN's search was repeated with twice the effort and another seed. Of their 50 lowest barriers, 37 stayed within 0.05 eV. The rest moved by a median of 24%, and three several-fold, mostly as the defect began in another form. At the full cutoff and with opposite finite differences, 12 hops' r²SCAN prefactors moved by 0.08 of a decade (root mean square; 20%), but the harmonic approximation itself wasn't tested. Converged again in cells eight times as large, in r²SCAN at the lower cutoff, 61 barriers moved by 0.10 eV (root mean square; 12% of their mean), and most where the defect rearranges the film widely. Nine more had saddles whose filled level lay over r²SCAN's conduction edge or within 0.3 eV of it, and at least four of those ionised. Even with their electrons kept at the defect, the nine fell by 25% on average (17% in HSE06 at those structures), and two by over 75%. ", "lab_check": "Nothing that this method gives for defects in this film has been checked against measurements. Against six measured amorphous oxides with Sn or Mg, HSE06's gaps were on average 31% too narrow, and HISS's and DD-PBE0's 12 and 15% off (root mean squares). What follows is of the same method in oxides of In, Ga and Zn alone. We found no measurement of single hops in a film, or of H⁻'s, so only H⁺'s long-range diffusion was tested. For H⁺ in crystalline In₂O₃, HSE06's diffusivity at 450 °C was 6 times the measured one, within our bar of 30 times, but its activation energy was 44% (0.21 eV) too high, which misses our bar of 25%. In amorphous InGaZnO₄, HSE06's diffusivity (a geometric mean of eight cells) was off from four measured ones by a factor of 12 (from the logarithms' root mean square), within the bar of 30, being about 12 times too low at 100 °C and 19 times too high at 400. Its activation energy was 54% (0.44 eV) over the slope through those four, which misses the bar of 25%, and the other methods' were 46 to 68% over. The search was widened after the first comparison, in which HSE06 had a factor of 14 and 61%. The four are from one study, by way of a later paper's figure, of films rich in H whose ratio we took to be 1:1:1, and don't lie on one line: deuterium's slope up to 200 °C is 0.89 eV, and H's from 300 °C is 1.29. In crystalline ZnO, where we set no bar as measured slopes disagree, HSE06's diffusivity at 300 °C was about 85 times two measured ones, which traps may lower. Models of films' anneals and transistors' drift that were built on like calculations have missed their tests against measurements.", "cell": {"atoms": "In30 Hf10 Zn20 O85", "side_Å": 12.21, "film's_density_g/cm³": 7.16}, "site": "cell 5, site 77, an O that was chosen at random, apart from its cell's others", "charges": [{"charge": "+1", "start": {"hydrogen_is": "a hydroxyl", "hydrogen": [{"nearest_O_Å": 0.99, "next_O_Å": 1.67, "between_those_O_Å": 2.65, "nearest_O's_metals": "Zn at 2.03 Å (4 O), In at 2.13 Å (5 O)", "Bader_charge_e": 0.6}]}, "search": "18 relaxations at neighbouring places, 86 NEBs and 79 saddles", "hops": [{"hop": "the proton moves to another O", "saddles_on_the_way": 3, "H_moves_Å": [0.65], "film's_change": {"furthest_move": "O by 1.21 Å", "move_over_0.5_Å": "1 O and 1 Zn", "bonds_broken": "2 Zn–O", "bonds_made": "2 In–O and 1 Zn–O"}, "saddle": {"its_unstable_mode_moves_most": "H", "hydrogen": [{"nearest_O_Å": 1.205, "next_O_Å": 1.24, "between_those_O_Å": 2.39, "nearest_O's_metals": "Zn at 1.95 Å (5 O), In at 2.18 Å (6 O), In at 2.19 Å (6 O)", "Bader_charge_e": 0.6}], "atoms_within_3.5_Å_of_the_moving_H_xyz": "H 0.00 0.00 0.00; O -0.13 0.89 0.80; O 0.59 -0.63 -0.89; In 1.84 1.17 -0.11; Zn -1.59 1.91 0.01; O 2.23 -0.41 1.46; In 1.86 -2.02 0.20; In 0.34 0.15 2.79; Zn 0.52 0.00 -2.84; O -2.69 0.39 -1.08; Zn -2.18 -1.42 -1.38; O -1.38 -1.14 2.76; O 1.64 1.68 -2.31; O -1.40 2.53 -1.88", "imaginary_wavenumber_cm⁻¹": 957}, "end": {"hydrogen_is": "a hydroxyl", "hydrogen": [{"nearest_O_Å": 0.988, "next_O_Å": 1.81, "between_those_O_Å": 2.6, "nearest_O's_metals": "Zn at 2.00 Å (5 O), In at 2.22 Å (6 O), In at 2.27 Å (6 O)", "Bader_charge_e": 0.6}]}, "end_over_the_start_eV": {"r²SCAN": 0.27, "HSE06": 0.29, "DD-PBE0": 0.29, "HISS": 0.31, "HSE06, relaxed": 0.25}, "barrier_eV": {"r²SCAN": 0.43, "HSE06": 0.48, "DD-PBE0": 0.48, "HISS": 0.58, "HSE06, relaxed": 0.48}, "barrier's_range_across_methods": {"eV": 0.15, "percent_of_their_mean": 32}, "zero-point_change_eV": -0.14, "other_saddles_that_slow_it": [{"over_r²SCAN's_highest_eV": {"r²SCAN": -0.01, "HSE06": -0.11, "DD-PBE0": -0.11, "HISS": -0.28}, "imaginary_wavenumber_cm⁻¹": 74, "zero-point_change_eV": 0.02, "prefactor_THz": {"100 °C": 1.9, "250 °C": 2.3, "400 °C": 2.6}}, {"over_r²SCAN's_highest_eV": {"r²SCAN": -0.16, "HSE06": -0.23, "DD-PBE0": -0.23, "HISS": -0.38}, "imaginary_wavenumber_cm⁻¹": 65, "zero-point_change_eV": 0.01, "prefactor_THz": {"100 °C": 3.5, "250 °C": 3.9, "400 °C": 4.2}}], "rates": {"100 °C": {"prefactor_THz": 1000.0, "log10_of_the_rate_per_second": {"r²SCAN": 6.7, "HSE06": 7.3, "DD-PBE0": 7.3, "HISS": 7.1, "HSE06, relaxed": 7.3}, "range_in_decades": 0.6, "H's_rate_over_D's": 1.0}, "250 °C": {"prefactor_THz": 390.0, "log10_of_the_rate_per_second": {"r²SCAN": 8.4, "HSE06": 8.8, "DD-PBE0": 8.8, "HISS": 8.9, "HSE06, relaxed": 8.8}, "range_in_decades": 0.5, "H's_rate_over_D's": 1.0}, "400 °C": {"prefactor_THz": 240.0, "log10_of_the_rate_per_second": {"r²SCAN": 9.3, "HSE06": 9.6, "DD-PBE0": 9.6, "HISS": 9.8, "HSE06, relaxed": 9.6}, "range_in_decades": 0.5, "H's_rate_over_D's": 1.0}}, "notes": ["Its rates, and H's over D's (in r²SCAN), count the other saddles given too, while the barrier and the prefactor beside them are those of r²SCAN's highest alone. A height over it is from single points at both saddles, as the search left them, with spin tested only at a narrow gap. Relaxed HSE06 takes HSE06's."]}, {"hop": "the proton moves to another O", "saddles_on_the_way": 3, "at_the_highest": "a rearrangement on the way", "H_moves_Å": [0.81], "film's_change": {"furthest_move": "O by 1.36 Å", "move_over_0.5_Å": "5 O and 2 Zn", "bonds_broken": "1 In–O, 1 Hf–O and 6 Zn–O", "bonds_made": "3 In–O and 3 Zn–O"}, "saddle": {"its_unstable_mode_moves_most": "O", "hydrogen": [{"nearest_O_Å": 0.971, "next_O_Å": 2.57, "between_those_O_Å": 3.22, "nearest_O's_metals": "Zn at 2.12 Å (4 O), In at 2.27 Å (5 O), In at 2.27 Å (6 O)", "Bader_charge_e": 0.57}], "moving_O's_metals": "Zn at 1.89 Å (5 O), In at 2.08 Å (6 O)", "atoms_within_3.5_Å_of_the_moving_O_xyz": "O 0.00 0.00 0.00; Zn -1.69 -0.80 -0.28; In 1.05 1.62 0.77; H 0.42 0.95 -2.35; Zn -0.27 -0.45 2.62; O 1.64 0.05 2.25; In 2.29 -0.69 -1.54; O 2.87 1.02 -0.50; O -2.96 0.84 -0.27; Zn -2.13 2.22 0.85; O -0.84 -3.01 -0.71; O 1.24 0.85 -2.85; O 0.73 3.06 -0.91; O 0.31 -2.42 2.22; O -0.56 2.54 2.03; O 2.45 -2.25 -0.12; O -2.45 -1.23 -2.08", "imaginary_wavenumber_cm⁻¹": 159}, "end": {"hydrogen_is": "a hydroxyl", "hydrogen": [{"nearest_O_Å": 0.978, "next_O_Å": 1.96, "between_those_O_Å": 2.81, "nearest_O's_metals": "Zn at 2.01 Å (5 O), In at 2.20 Å (6 O)", "Bader_charge_e": 0.57}]}, "end_over_the_start_eV": {"r²SCAN": 0.41, "HSE06": 0.46, "DD-PBE0": 0.46, "HISS": 0.47, "HSE06, relaxed": 0.44}, "barrier_eV": {"r²SCAN": 0.97, "HSE06": 1.05, "DD-PBE0": 1.05, "HISS": 1.13, "HSE06, relaxed": 1.04}, "barrier's_range_across_methods": {"eV": 0.16, "percent_of_their_mean": 16}, "zero-point_change_eV": -0.03, "rates": {"100 °C": {"prefactor_THz": 74.0, "log10_of_the_rate_per_second": {"r²SCAN": 0.8, "HSE06": -0.3, "DD-PBE0": -0.3, "HISS": -1.4, "HSE06, relaxed": -0.2}, "range_in_decades": 2.2, "H's_rate_over_D's": 1.0}, "250 °C": {"prefactor_THz": 74.0, "log10_of_the_rate_per_second": {"r²SCAN": 4.5, "HSE06": 3.8, "DD-PBE0": 3.8, "HISS": 3.0, "HSE06, relaxed": 3.8}, "range_in_decades": 1.6, "H's_rate_over_D's": 1.0}, "400 °C": {"prefactor_THz": 75.0, "log10_of_the_rate_per_second": {"r²SCAN": 6.6, "HSE06": 6.0, "DD-PBE0": 6.0, "HISS": 5.4, "HSE06, relaxed": 6.1}, "range_in_decades": 1.2, "H's_rate_over_D's": 1.0}}}, {"hop": "the proton moves to another O", "saddles_on_the_way": 3, "H_moves_Å": [2.73], "film's_change": {"furthest_move": "O by 1.39 Å", "move_over_0.5_Å": "8 O and 2 Zn", "bonds_broken": "5 In–O, 2 Hf–O and 3 Zn–O", "bonds_made": "5 In–O and 2 Zn–O"}, "saddle": {"its_unstable_mode_moves_most": "H", "hydrogen": [{"nearest_O_Å": 1.243, "next_O_Å": 1.28, "between_those_O_Å": 2.51, "nearest_O's_metals": "Zn at 1.96 Å (4 O), In at 2.27 Å (6 O), In at 2.36 Å (7 O)", "Bader_charge_e": 0.6}], "atoms_within_3.5_Å_of_the_moving_H_xyz": "H 0.00 0.00 0.00; O -0.61 0.33 -1.03; O 0.85 -0.26 0.92; Zn 1.23 0.58 -1.63; Zn -2.06 -1.23 0.35; O -0.89 -2.34 -0.77; O -2.50 0.64 0.88; O 1.94 2.06 -0.51; O 2.09 -1.13 -1.75; In 1.90 1.42 1.75; Zn 1.06 -2.62 -0.94; Zn -1.33 1.84 1.99; O -1.16 2.89 0.31; In -2.40 1.74 -1.05; Zn 0.31 2.99 -1.08; In -1.47 -1.24 -2.57; In 2.03 -1.69 2.03", "imaginary_wavenumber_cm⁻¹": 1298}, "end": {"hydrogen_is": "a hydroxyl", "hydrogen": [{"nearest_O_Å": 0.977, "next_O_Å": 1.91, "between_those_O_Å": 2.68, "nearest_O's_metals": "Zn at 2.01 Å (4 O), In at 2.28 Å (6 O), In at 2.38 Å (7 O)", "Bader_charge_e": 0.57}]}, "end_over_the_start_eV": {"r²SCAN": 0.38, "HSE06": 0.3, "DD-PBE0": 0.3, "HISS": 0.17, "HSE06, relaxed": 0.29}, "barrier_eV": {"r²SCAN": 1.0, "HSE06": 1.03, "DD-PBE0": 1.04, "HISS": 1.08, "HSE06, relaxed": 1.03}, "barrier's_range_across_methods": {"eV": 0.08, "percent_of_their_mean": 8}, "zero-point_change_eV": -0.12, "rates": {"100 °C": {"prefactor_THz": 4100.0, "log10_of_the_rate_per_second": {"r²SCAN": 2.2, "HSE06": 1.7, "DD-PBE0": 1.6, "HISS": 1.0, "HSE06, relaxed": 1.7}, "range_in_decades": 1.1, "H's_rate_over_D's": 8.3}, "250 °C": {"prefactor_THz": 710.0, "log10_of_the_rate_per_second": {"r²SCAN": 5.3, "HSE06": 4.9, "DD-PBE0": 4.8, "HISS": 4.5, "HSE06, relaxed": 5.0}, "range_in_decades": 0.8, "H's_rate_over_D's": 3.7}, "400 °C": {"prefactor_THz": 330.0, "log10_of_the_rate_per_second": {"r²SCAN": 7.1, "HSE06": 6.8, "DD-PBE0": 6.7, "HISS": 6.4, "HSE06, relaxed": 6.8}, "range_in_decades": 0.6, "H's_rate_over_D's": 2.6}}}]}, {"charge": "−1", "start": {"hydrogen_is": "H on metal", "hydrogen": [{"nearest_O_Å": 2.385, "its_metals": "Zn at 1.66 Å (3 O), In at 2.03 Å (6 O), In at 2.04 Å (5 O)", "Bader_charge_e": -0.44}]}, "search": "22 relaxations at neighbouring places, 17 NEBs and 27 saddles", "ionising": "It can give electrons to the conduction band, as it becomes a hydroxyl. In r²SCAN the lowest such way found has its top 1.38 eV over the start. That is only an upper bound, and has no rate, since the band lies well over its true edge at this k-point.", "hops": [{"hop": "from H on metal to a hydroxyl", "saddles_on_the_way": 1, "H_moves_Å": [2.1], "film's_change": {"furthest_move": "O by 0.23 Å"}, "saddle": {"its_unstable_mode_moves_most": "H", "hydrogen": [{"nearest_O_Å": 1.443, "next_O_Å": 2.78, "between_those_O_Å": 3.46, "nearest_O's_metals": "In at 2.14 Å (6 O), In at 2.16 Å (6 O), In at 2.29 Å (6 O)", "its_metals": "Zn at 1.76 Å (3 O), In at 2.11 Å (6 O)", "Bader_charge_e": -0.08}], "atoms_within_3.5_Å_of_the_moving_H_xyz": "H 0.00 0.00 0.00; O -0.54 1.04 0.84; Zn -0.19 -0.93 -1.48; In -1.75 -0.91 0.75; In 2.13 -1.24 0.01; In 0.86 0.80 2.44; O -1.21 0.33 -2.48; O -0.24 -1.17 2.64; O 1.62 -1.36 -2.27; O 3.08 0.52 -0.36; O 1.31 1.59 -2.50; O -3.23 0.69 0.08; O 2.38 -0.71 2.21; In -2.09 2.54 0.65; O -0.57 -2.92 -1.58; O 1.89 2.49 1.26; In 2.39 2.34 -0.87", "imaginary_wavenumber_cm⁻¹": 1196}, "end": {"hydrogen_is": "a hydroxyl", "hydrogen": [{"nearest_O_Å": 0.967, "next_O_Å": 2.69, "between_those_O_Å": 2.74, "nearest_O's_metals": "In at 2.20 Å (6 O), In at 2.20 Å (6 O), In at 2.41 Å (5 O)", "Bader_charge_e": 0.53}], "trapped_electrons": {"of_the_highest_filled_level": "Zn with 3 O has 17% (and gains 0.46 e), In with 5 O has 15% (and gains 0.45 e)", "closest_of_those_metals": "Zn–In at 2.54 Å, against 2.84 in the perfect film"}}, "end_over_the_start_eV": {"r²SCAN": -0.27, "HSE06": -0.36, "DD-PBE0": -0.35, "HISS": -0.25, "HSE06, relaxed": -0.39}, "barrier_eV": {"r²SCAN": 0.7, "HSE06": 0.76, "DD-PBE0": 0.77, "HISS": 0.96, "HSE06, relaxed": 0.75}, "barrier's_range_across_methods": {"eV": 0.25, "percent_of_their_mean": 32}, "zero-point_change_eV": -0.09, "rates": {"100 °C": {"prefactor_THz": 510.0, "log10_of_the_rate_per_second": {"r²SCAN": 5.2, "HSE06": 4.5, "DD-PBE0": 4.3, "HISS": 1.8, "HSE06, relaxed": 4.5}, "range_in_decades": 3.4, "H's_rate_over_D's": 3.8}, "250 °C": {"prefactor_THz": 170.0, "log10_of_the_rate_per_second": {"r²SCAN": 7.5, "HSE06": 6.9, "DD-PBE0": 6.8, "HISS": 5.0, "HSE06, relaxed": 7.0}, "range_in_decades": 2.4, "H's_rate_over_D's": 2.2}, "400 °C": {"prefactor_THz": 110.0, "log10_of_the_rate_per_second": {"r²SCAN": 8.8, "HSE06": 8.4, "DD-PBE0": 8.3, "HISS": 6.9, "HSE06, relaxed": 8.4}, "range_in_decades": 1.9, "H's_rate_over_D's": 1.9}}}, {"hop": "H moves among the metals", "saddles_on_the_way": 1, "H_moves_Å": [2.11], "film's_change": {"furthest_move": "O by 1.43 Å", "move_over_0.5_Å": "2 O", "bonds_broken": "3 In–O", "bonds_made": "1 In–O, 1 Hf–O and 2 Zn–O"}, "saddle": {"its_unstable_mode_moves_most": "O", "hydrogen": [{"nearest_O_Å": 2.311, "its_metals": "Zn at 1.65 Å (3 O), In at 1.76 Å (5 O)", "Bader_charge_e": -0.36}], "moving_O's_metals": "In at 2.12 Å (6 O), In at 2.13 Å (5 O)", "atoms_within_3.5_Å_of_the_moving_O_xyz": "O 0.00 0.00 0.00; In 1.01 0.27 1.84; In -1.47 -1.45 0.53; Zn -0.43 -1.47 -2.06; H -1.77 -1.84 -1.16; In 2.19 -1.76 -0.52; O 1.97 1.96 0.68; O -0.21 -1.79 2.25; In -2.15 2.00 0.05; O -3.17 0.15 -0.43; O 2.44 -1.31 1.65; In 2.37 1.77 -1.45; O 3.14 -0.05 -1.02; O -1.22 -0.13 -3.10; O -0.50 0.84 3.27", "imaginary_wavenumber_cm⁻¹": 146}, "end": {"hydrogen_is": "H on metal", "hydrogen": [{"nearest_O_Å": 2.32, "its_metals": "Zn at 1.73 Å (4 O), In at 1.76 Å (4 O)", "Bader_charge_e": -0.36}]}, "end_over_the_start_eV": {"r²SCAN": 0.84, "HSE06": 0.77, "DD-PBE0": 0.77, "HISS": 0.83, "HSE06, relaxed": 0.75}, "barrier_eV": {"r²SCAN": 1.04, "HSE06": 1.0, "DD-PBE0": 1.0, "HISS": 1.1, "HSE06, relaxed": 0.99}, "barrier's_range_across_methods": {"eV": 0.11, "percent_of_their_mean": 11}, "zero-point_change_eV": -0.01, "rates": {"100 °C": {"prefactor_THz": 60.0, "log10_of_the_rate_per_second": {"r²SCAN": -0.3, "HSE06": 0.3, "DD-PBE0": 0.2, "HISS": -1.1, "HSE06, relaxed": 0.3}, "range_in_decades": 1.5, "H's_rate_over_D's": 0.8}, "250 °C": {"prefactor_THz": 71.0, "log10_of_the_rate_per_second": {"r²SCAN": 3.8, "HSE06": 4.2, "DD-PBE0": 4.2, "HISS": 3.2, "HSE06, relaxed": 4.3}, "range_in_decades": 1.0, "H's_rate_over_D's": 0.9}, "400 °C": {"prefactor_THz": 78.0, "log10_of_the_rate_per_second": {"r²SCAN": 6.1, "HSE06": 6.4, "DD-PBE0": 6.4, "HISS": 5.6, "HSE06, relaxed": 6.4}, "range_in_decades": 0.8, "H's_rate_over_D's": 0.9}}}]}], "note_on_the_runs": "A run of rough relaxations has up to four, with the time of all and the steps of the longest.", "run_times": ["rough r²SCAN relaxations of a search, in our DFT code, 11 runs (146 atoms): 159 to 1,763 s each on 4 vCPUs (AMD EPYC, Intel Xeon).", "rough r²SCAN bands, with their saddles and descents, in our DFT code, 103 runs (146 atoms): 149 to 8,951 s each on 4 vCPUs (AMD EPYC, Intel Xeon).", "r²SCAN saddle search and single point, in our DFT code, 6 runs (146 atoms): 252 to 1,052 s each on 8 vCPUs (AMD EPYC, Intel Xeon).", "single points in HSE06, DD-PBE0, HISS, with the search for lower states, in our DFT code, 10 runs (146 atoms): 42 to 64 s each on one H100.", "HSE06 saddle search and single point, in our DFT code, 5 runs (146 atoms): 27 to 34 s each on one H100.", "r²SCAN relaxation and single point, in our DFT code, 5 runs (146 atoms): 211 to 891 s each on 8 vCPUs (AMD EPYC, Intel Xeon).", "HSE06 relaxation and single point, in our DFT code, 5 runs (146 atoms): 23 to 27 s each on one H100.", "the whole cell's rough r²SCAN force constants, by finite differences, in our DFT code, 10 runs (146 atoms): 142 to 195 s each on one H100.", "single points in r²SCAN, HSE06, DD-PBE0, HISS, with the search for lower states, in our DFT code, 5 runs (146 atoms): 50 to 70 s each on one H100."]}